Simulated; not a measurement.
{"formula": "YAl2", "space_group": "Fd-3m", "property": "surface energy and work function", "of": {"face": "(1 0 0)", "termination": "half a plane of Y, with 2 Al at 0.98 Å beneath it as cut"}, "method": {"name": "r²SCAN on a slab", "program": "dft", "known_error": "In our r²SCAN tests, work functions were 0.2 eV too low on average and up to 0.7 (37 faces of 16 crystals), and five elements' mean surface energies within 21% of measurement; compounds' are untested."}, "notes": ["The surface stress is rough: in our test on one face of a metal, it went from 0.8 to 1.9 N/m with the mesh and the thickness.", "The cut leaves half of one plane on each side, and a face that ends in a whole plane can have very different values.", "The cut breaks 32.4 Y–Al (3.26 Å), 13.0 Al–Al (2.78 Å) and 6.5 Y–Y (3.40 Å) bonds per nm², for the two new faces together.", "The slab is bare and stoichiometric. A learned potential (PET-OMat) chose its cut and starting positions, from which r²SCAN relaxed it. A reconstruction may have been missed, and no other thickness was tried."], "caution": "The crystal's structure or ground state is in some doubt; see the notes after the results.", "structure": {"origin_choice": 2, "cell": {"a": 7.855}, "sites": [["Y", "8a", 0.125, 0.125, 0.125], ["Al", "16d", 0.5, 0.5, 0.5]], "relaxed_in": "r²SCAN", "starting_structure": "a calculated one from the Materials Project", "slab": {"atoms": 48, "thickness_A": 15.7, "surface_cell": {"a": 7.85, "b": 7.85, "gamma": 90.0}}}, "values": {"surface_energy_J_per_m2": 1.47, "work_function_eV": 3.24, "tensile_surface_stress_averaged_over_directions_N_per_m": 1.1, "outer_atoms_move_out_from_slab_middle_A": {"Y": -0.07}}, "ground_state": {"method": "r²SCAN", "program": "dft", "energy_above_hull_meV_per_atom": 0, "magnetic_order": "none"}, "notes_on_the_results": {"notes": ["Another cut of this face gives 1.57 J/m², as the mean of its two sides.", "Another cut of this face gives 1.51 J/m².", "The remaining notes are on the crystal's structure and ground state.", "Learned potentials relaxed some other structures of this formula and put them higher, and DFT didn't calculate them, so one may still be lower."]}, "run_times": {"this_property": ["The learned potential PET-OMat, first guess at the structure, which DFT may not use (6 atoms): 8 s on 4 vCPUs (AMD EPYC).", "The learned potential PET-OMat, screening and relaxations of candidate slabs, 3 runs (at most 112 atoms): from 28 s (1 face) to 2.0 min (7 faces) on 16 vCPUs, summing to 3.1 min.", "r²SCAN relaxation in a fixed cell, 2 runs (cell with vacuum, 4 steps): 36 s (18 atoms, 49 k-points) and 73 s (48 atoms, 25 k-points) on 4 vCPUs.", "r²SCAN relaxation in a fixed cell, 5 runs (cell with vacuum): from 21 s (24 atoms, 49 k-points, 4 steps) to 42 s (30 atoms, 35 k-points, 4 steps) on 16 vCPUs (AMD EPYC), summing to 2.8 min.", "r²SCAN single point, 6 runs: from 19 s (6 atoms, 1,500 k-points) to 65 s (18 atoms, 100 k-points, cell with vacuum) on 4 vCPUs, summing to 3.8 min.", "r²SCAN single point (36 atoms, 60 k-points, cell with vacuum): 4 s on one H100 GPU.", "r²SCAN single point, 6 runs: from 27 s (30 atoms, 70 k-points, cell with vacuum) to 60 s (48 atoms, 50 k-points, cell with vacuum) on 16 vCPUs (AMD EPYC), summing to 3.9 min.", "Together these used 3.0 vCPU-hours and 4 s of an H100.", "These runs were for 7 cuts of its faces together."]}}